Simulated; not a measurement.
{"formula": "Fe8Si2B3", "space_group": "Pmmn", "property": "orbital make-up of the electronic states", "method": {"name": "r²SCAN, with Löwdin's projections of the states", "program": "our DFT code", "known_error": "In our tests on 61 crystals, our DFT code and VASP agreed within 0.05 eV on a centre and 1 point on a share nine times in ten, but another choice of orbitals often changes a share by 10 to 60% of itself, and typically moves a centre by 0.1 eV, or by 0.3 for an early metal's d and 0.7 for a metal's p."}, "notes": ["Our DFT code projects the states on free atoms' orbitals, made orthogonal by Löwdin's method, and our own script averages over energy, so counts and shares are approximate.", "A shell's centre is the mean energy of the middle 80% of its filled states, over all its element's atoms, and its marks are the means around their 10% and 90% points. Its count includes its share of the bonds, so a formally empty shell has one too.", "Energies are from the Fermi level, and states are counted down to −12 eV, or −17 for Si 3p and B 2p. A shell may have gaps between its marks, so its centre is a mean and needn't be a level. Weight in a distant band can pull a mark far out, and the centre too.", "Densities of states are of both spins, and are converged to about 5%, except beside narrow peaks and in dips. Those at the Fermi level are averaged over about 0.1 eV, so beside a steep edge they take in its tail.", "The rest of the states lies in shells that aren't named, such as most elements' outer s, or in no orbital, as between the atoms. Most metals' empty p shells aren't projected on, so their neighbours' counts and shares take in part of that weight.", "The remaining notes are on the crystal's structure and ground state.", "r²SCAN puts the magnetic metals Cr, Fe and Co too low in energy beside many of their compounds, so one that has been made can seem unstable, most of all where that element is among its competing phases.", "r²SCAN can give a metal moments that are too large, or that the real one lacks, and can choose the wrong order."], "structure": {"origin_choice": 2, "cell": {"a": 2.91, "b": 14.718, "c": 6.023}, "sites": [["Fe", "2a", 0.25, 0.25, 0.0655], ["Fe", "2b", 0.25, 0.75, 0.2933], ["Fe", "4e", 0.25, 0.0301, 0.1955], ["Fe", "4e", 0.25, 0.1104, 0.6411], ["Fe", "4e", 0.25, 0.6628, 0.6654], ["Si", "4e", 0.25, 0.6216, 0.0413], ["B", "2a", 0.25, 0.25, 0.4611], ["B", "4e", 0.25, 0.5303, 0.5381]], "relaxed_in": "r²SCAN", "starting_structure": "a guess, made by putting other elements into a known structure and scaling its cell"}, "values": {"filled_shells": {"Fe 3d": {"electrons_per_atom": 6.8, "centre_eV": -2.98, "lower_mark_eV": -5.5, "upper_mark_eV": -1.0}, "Si 3p": {"electrons_per_atom": 3.1, "centre_eV": -4.79, "lower_mark_eV": -7.9, "upper_mark_eV": -1.9}, "B 2p": {"electrons_per_atom": 2.8, "centre_eV": -5.33, "lower_mark_eV": -9.3, "upper_mark_eV": -2.2}}, "states_at_the_fermi_level_per_eV_per_atom": 0.45, "mean_states_per_eV_per_atom_in_ranges_from_the_fermi_level": {"−1.5 to 0 eV": 0.54, "−0.3 to 0 eV": 0.43, "0 to 0.3 eV": 0.5, "0 to 1.5 eV": 0.73}, "shares_at_the_fermi_level_percent": {"Fe 3d": 81, "B 2p": 7, "Si 3p": 6, "the rest": 6}, "states_at_the_fermi_level_per_eV_per_atom_of_its_element": {"Fe 3d": 0.6, "Si 3p": 0.18, "B 2p": 0.13}}, "ground_state": {"method": "r²SCAN", "program": "our DFT code", "energy_above_hull_meV_per_atom": 20, "magnetic_order": "ferromagnetic"}, "notes_on_the_results": {"notes": ["Within 1.5 eV of the Fermi level the density of states, per eV and atom and averaged over about 0.1 eV, is highest (1.18) at +1.45 eV. Within 1.5 eV of the Fermi level it is lowest (0.38) at −0.40 eV."]}, "run_times": {"this_property": ["Our DFT code, r²SCAN single point with density of states (26 atoms, 216 k-points, 1,210-point k-mesh for the density of states, spin-polarised): 2.8 min on 16 vCPUs (AMD EPYC)."]}}